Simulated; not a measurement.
{"series": "N on As in InAs", "what_changes": "the dopant's concentration, and with it the shape of its ordered array", "about": "These values are gathered from the members' own records, and the series may have further members that aren't given here. A pair of members is compared in the methods that have both. The methods disagree on it if two put it in opposite orders, each by more than any stated margin, and it's otherwise too close to tell if one is within that margin. Signs are counted likewise. A percentage is null where the mean size is within the margin. Agreement between methods doesn't show that they're right.", "quantities": [{"quantity": "free electrons for each dopant, with holes negative", "methods_and_checks": ["Plane-wave PAW calculations in VASP 6.6.1 (our patched build) of ordered supercells with the undoped lattice, on r²SCAN's structures (with rVV10 in a layered host), with no spin–orbit coupling. Our own script unfolds their bands onto the host's."], "members": [{"member": "1.56% of the As sites (2.8×10²⁰ cm⁻³)", "note": "In r²SCAN the gap is inverted.", "r²SCAN": 0.0, "TASK": 0.0, "LAK": 0.0}, {"member": "3.12% of the As sites (5.6×10²⁰ cm⁻³)", "note": "In r²SCAN the gap is inverted.", "HSE06": 0.0, "r²SCAN": 0.0, "TASK": 0.0, "LAK": 0.0}, {"member": "6.25% of the As sites (1.1×10²¹ cm⁻³)", "note": "In HSE06 and r²SCAN the gap is inverted.", "HSE06": 0.0, "r²SCAN": 0.0, "TASK": 0.0, "LAK": 0.0}], "agreement": {"margin": 0.15, "all methods": {"on_each_member's_sign": {"agree": 0, "disagree": 0, "too_close_to_tell": 3}, "on_each_pair's_order": {"agree": 0, "disagree": 0, "too_close_to_tell": 3}}, "TASK against r²SCAN": {"on_each_member's_sign": {"agree": 0, "disagree": 0, "too_close_to_tell": 3}, "on_each_pair's_order": {"agree": 0, "disagree": 0, "too_close_to_tell": 3}, "mean_difference": 0.0, "mean_absolute_difference_as_percent_of_the_mean_size": null, "mean_absolute_difference_in_changes_between_members_as_percent_of_their_mean_size": null}, "LAK against r²SCAN": {"on_each_member's_sign": {"agree": 0, "disagree": 0, "too_close_to_tell": 3}, "on_each_pair's_order": {"agree": 0, "disagree": 0, "too_close_to_tell": 3}, "mean_difference": 0.0, "mean_absolute_difference_as_percent_of_the_mean_size": null, "mean_absolute_difference_in_changes_between_members_as_percent_of_their_mean_size": null}, "HSE06 against r²SCAN": {"on_each_member's_sign": {"agree": 0, "disagree": 0, "too_close_to_tell": 2}, "on_each_pair's_order": {"agree": 0, "disagree": 0, "too_close_to_tell": 1}, "mean_difference": 0.0, "mean_absolute_difference_as_percent_of_the_mean_size": null, "mean_absolute_difference_in_changes_between_members_as_percent_of_their_mean_size": null}}}, {"quantity": "the gap between the cell's own filled and empty bands, at the undoped lattice, in eV"}, {"quantity": "the change in the gap between the host's band edges, at the undoped lattice, in eV", "methods_and_checks": ["Plane-wave PAW calculations in VASP 6.6.1 (our patched build) of ordered supercells with the undoped lattice, on r²SCAN's structures (with rVV10 in a layered host), with no spin–orbit coupling. Our own script unfolds their bands onto the host's. None of these functionals has the carriers' dynamical screening, which narrows a real doped crystal's gap, and only the hybrid has part of their exchange. The gap's narrowing by carriers missed our check: for Si in β-Ga₂O₃ and Zn in GaAs, HSE06 gave only about 12% of that inferred from measurements, and the meta-GGAs about 5%. For 11 isovalent dopants in tetrahedral hosts and In₂O₃, HSE06's change of gap, with the lattice free, always had the measured sign, and a median error of 0.02 eV, or 18% (15 to 34% in the meta-GGAs). It missed our check on the differences between one host's dopants. The array's shape matters. For 147 dopants in two shapes of cell, scaled to one concentration, r²SCAN's change of gap differed by a median of 0.012 eV (28% of it), and for one in ten by over 0.04 eV, or more than its own size. The edges are the host's own, at Γ and at Γ, and each is the mean of any states that the dopant splits, at one k-point of the cell. Its own states, a split-off one or another valley may lie further into the gap."], "members": [{"member": "1.56% of the As sites (2.8×10²⁰ cm⁻³)", "note": "In r²SCAN the gap is inverted.", "r²SCAN": -0.169, "TASK": -0.206, "LAK": -0.212}, {"member": "3.12% of the As sites (5.6×10²⁰ cm⁻³)", "note": "In r²SCAN the gap is inverted.", "HSE06": -0.275, "r²SCAN": -0.275, "TASK": -0.32, "LAK": -0.326}, {"member": "6.25% of the As sites (1.1×10²¹ cm⁻³)", "note": "In HSE06 and r²SCAN the gap is inverted.", "HSE06": -0.448, "r²SCAN": -0.443, "TASK": -0.503, "LAK": -0.507}], "agreement": {"margin": 0.01, "all methods": {"on_each_member's_sign": {"agree": 3, "disagree": 0}, "on_each_pair's_order": {"agree": 3, "disagree": 0}}, "TASK against r²SCAN": {"on_each_member's_sign": {"agree": 3, "disagree": 0}, "on_each_pair's_order": {"agree": 3, "disagree": 0}, "mean_difference": -0.0473, "mean_absolute_difference_as_percent_of_the_mean_size": 16.0, "mean_absolute_difference_in_changes_between_members_as_percent_of_their_mean_size": 8.4}, "LAK against r²SCAN": {"on_each_member's_sign": {"agree": 3, "disagree": 0}, "on_each_pair's_order": {"agree": 3, "disagree": 0}, "mean_difference": -0.0527, "mean_absolute_difference_as_percent_of_the_mean_size": 17.8, "mean_absolute_difference_in_changes_between_members_as_percent_of_their_mean_size": 7.7}, "HSE06 against r²SCAN": {"on_each_member's_sign": {"agree": 2, "disagree": 0}, "on_each_pair's_order": {"agree": 1, "disagree": 0}, "mean_difference": -0.0025, "mean_absolute_difference_as_percent_of_the_mean_size": 0.7, "mean_absolute_difference_in_changes_between_members_as_percent_of_their_mean_size": 3.0}}}, {"quantity": "the change in the gap once the lattice is free, in eV", "methods_and_checks": ["Plane-wave PAW calculations in VASP 6.6.1 (our patched build) of ordered supercells with the undoped lattice, on r²SCAN's structures (with rVV10 in a layered host), with no spin–orbit coupling. Our own script unfolds their bands onto the host's. None of these functionals has the carriers' dynamical screening, which narrows a real doped crystal's gap, and only the hybrid has part of their exchange. The gap's narrowing by carriers missed our check: for Si in β-Ga₂O₃ and Zn in GaAs, HSE06 gave only about 12% of that inferred from measurements, and the meta-GGAs about 5%. For 11 isovalent dopants in tetrahedral hosts and In₂O₃, HSE06's change of gap, with the lattice free, always had the measured sign, and a median error of 0.02 eV, or 18% (15 to 34% in the meta-GGAs). It missed our check on the differences between one host's dopants. The array's shape matters. For 147 dopants in two shapes of cell, scaled to one concentration, r²SCAN's change of gap differed by a median of 0.012 eV (28% of it), and for one in ten by over 0.04 eV, or more than its own size. The edges are the host's own, at Γ and at Γ, and each is the mean of any states that the dopant splits, at one k-point of the cell. Its own states, a split-off one or another valley may lie further into the gap. To that is added the undoped host's change of gap, in r²SCAN, under the strain that would free the doped cell."], "members": [{"member": "1.56% of the As sites (2.8×10²⁰ cm⁻³)", "note": "In r²SCAN the gap is inverted.", "r²SCAN": -0.123, "TASK": -0.16, "LAK": -0.166}, {"member": "3.12% of the As sites (5.6×10²⁰ cm⁻³)", "note": "In r²SCAN the gap is inverted.", "HSE06": -0.18, "r²SCAN": -0.18, "TASK": -0.225, "LAK": -0.231}, {"member": "6.25% of the As sites (1.1×10²¹ cm⁻³)", "note": "In HSE06 and r²SCAN the gap is inverted.", "HSE06": -0.258, "r²SCAN": -0.253, "TASK": -0.313, "LAK": -0.318}], "agreement": {"margin": 0.01, "all methods": {"on_each_member's_sign": {"agree": 3, "disagree": 0}, "on_each_pair's_order": {"agree": 3, "disagree": 0}}, "TASK against r²SCAN": {"on_each_member's_sign": {"agree": 3, "disagree": 0}, "on_each_pair's_order": {"agree": 3, "disagree": 0}, "mean_difference": -0.0473, "mean_absolute_difference_as_percent_of_the_mean_size": 25.5, "mean_absolute_difference_in_changes_between_members_as_percent_of_their_mean_size": 17.7}, "LAK against r²SCAN": {"on_each_member's_sign": {"agree": 3, "disagree": 0}, "on_each_pair's_order": {"agree": 3, "disagree": 0}, "mean_difference": -0.053, "mean_absolute_difference_as_percent_of_the_mean_size": 28.6, "mean_absolute_difference_in_changes_between_members_as_percent_of_their_mean_size": 16.9}, "HSE06 against r²SCAN": {"on_each_member's_sign": {"agree": 2, "disagree": 0}, "on_each_pair's_order": {"agree": 1, "disagree": 0}, "mean_difference": -0.0025, "mean_absolute_difference_as_percent_of_the_mean_size": 1.2, "mean_absolute_difference_in_changes_between_members_as_percent_of_their_mean_size": 6.8}}}, {"quantity": "the lattice's mean linear strain over the dopants' density, in Å³", "methods_and_checks": ["r²SCAN in VASP 6.6.1 (our patched build): the stress of an ordered supercell, relaxed at the undoped lattice, over the host's stiffness. Against measured lattices, for 17 dopants in Si, Ge, diamond, GaAs, GaSb and two oxides, the median error in the strain over the dopants' density was 0.25 Å³, or 9%, with every sign right, which passed our check. In those oxides, Nb's in SrTiO₃ was 1% too large, and Sn's in In₂O₃ 37% too small. It has no layered host."], "members": [{"member": "1.56% of the As sites (2.8×10²⁰ cm⁻³)", "note": "In r²SCAN the gap is inverted.", "r²SCAN": -10.17}, {"member": "3.12% of the As sites (5.6×10²⁰ cm⁻³)", "note": "In r²SCAN the gap is inverted.", "r²SCAN": -10.41}, {"member": "6.25% of the As sites (1.1×10²¹ cm⁻³)", "note": "In HSE06 and r²SCAN the gap is inverted.", "r²SCAN": -10.37}]}]}